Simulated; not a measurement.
{"material": "amorphous SiO₂/largely crystalline HfO₂ with an oxide layer of Ho, at 3.6×10¹⁴ cations/cm²", "family": "thinner and thicker dipole layers between amorphous silica and largely crystalline hafnia", "design": {"dopant": "Ho", "codopant": null, "share": 50, "cations": 4}, "added_cations_1e14_per_cm2": {"Ho": 3.63}, "method": "Learned potentials made this structure. NEP89 quenched the two films, and PET-MAD relaxed them, and then, with every mass set to 25 u, melted the middle of the stack at 5000 K, held it at 3200 K for 4.5 ps, cooled it to 1400 K in 9 ps and then to 100 K, and relaxed it. r²SCAN in our DFT code at 500 eV (PAW, Γ point, dipole correction) then relaxed it for up to 12 steps, towards 0.12 eV/Å. Atoms tagged 0 stayed where the potentials put them, and those tagged 2 moved as one body. The undoped stacks' and crystalline oxides' values were calculated beforehand in our DFT code, with the same PAW files. A threshold shift is the vacuum step of a blank, which is the same stack with a layer of HfO₂, less this stack's. The learned potential is poor for open 4f shells, so it melted Y in place of Ho, and only the DFT relaxation tells the two apart. There Ho is trivalent, with its 4f electrons held in the core, so their levels are left out of the gap. The blank's layer has as many cations as this one. What HSE06 adds to the blank is taken from a blank with eight. No cell was tested for whether bonds still join the silica to the hafnia.", "check_against_measurements": "At this dose the method failed its check. With La, Al and Y, mean shifts from the blank were 0.165 V off, where predicting no shift gives 0.166, though the three came out in the measured order. From the stack with no layer, which wasn't the check's zero, they were 0.05 V off. The measured values were interpolated or scaled from other doses, and the other elements and quantities are unchecked at this one. No measured shift was compared for Ho.", "limits": "There is no silicon channel, gate metal or fixed charge, and the layer was put at the interface by hand. The potentials have no explicit long-range electrostatics. PET-MAD's energies favour large dipoles more than r²SCAN's do, so it probably exaggerates differences between layers. The slab's free faces can set its gap. The melt's height is fixed by an assumed volume for each oxide, which the added thickness mostly repeats.", "note": "This is one small glass. Its step scatters from glass to glass by 0.6 to 1.2 V, depending on the layer, so only the mean of many is a prediction. A state's shares are as our DFT code divides it among the atoms, and another division would give other shares.", "caution": "Some of these results are doubtful; see the notes after them.", "zero_of_the_shifts": "The blank only adds HfO₂ to HfO₂, which should shift nothing, yet its vacuum step lies 0.21 ± 0.05 V from that of the stack with no layer, for an unknown cause. So the zero of these shifts is unsure by about that much, and those from the blank were mostly more negative than the measured ones. This layer's mean shift is negative from the blank and positive from the stack with no layer, so the calculation doesn't show which way it moves a threshold.", "threshold_shift_of_all_cells_V": {"mean": -0.063, "standard_error": 0.062, "cells": 128, "mean_from_the_stack_with_no_layer": 0.15}, "r2SCAN": {"vacuum_step_hafnia_less_silica_eV": -1.159, "slab_gap_eV": 4.144, "highest_filled_state_shares": {"O": 0.96, "Si": 0.02, "Hf": 0.01, "Ho": 0.02}, "lowest_empty_state_shares": {"O": 0.36, "Si": 0.0, "Hf": 0.64, "Ho": 0.0}, "threshold_shift_V": 0.236, "largest_force_left_eV_per_angstrom": 0.086, "dopants": {"Ho": {"effective_coordination_number": 5.14, "oxygen_bond_angstrom": 2.223, "share_of_its_oxygens_on_Si": 0.5, "share_of_its_oxygens_on_Hf": 0.72}}, "Si_O_Si_bridges": 39, "oxygens_on_one_Si": 18, "O_O_bonds": 0}, "structure_from_the_learned_potentials": {"cell_angstrom": [10.5, 10.5, 28.0], "elements": "O O Si Si Si O O O Si O O Si O O Si O Si O Si Si O O O O O Si O Si O O O O Si O Si Si O O Si O O O O Si O O O O O O Si O O Si O O O O O O Si O Si O Si Si O O O Si Si O O O O O O O Hf O O Hf O Hf O Hf Hf O Hf O Hf Hf O O Hf O O O Hf O O O O O O Hf O O Hf O O Hf O O Hf O Hf O Hf O Hf Hf Hf O Hf O Hf O O O Hf O O O O O O O O O Hf O O Hf O Ho O O Ho O Ho O Ho O", "tags": "1110001110011001101110100001111000000010001001111010111100111110101110002211112111212211122112112221222112211121111121111221221112121211221111121111111111", "positions_angstrom": [[5.039, 8.991, 11.005], [1.474, 0.153, 11.945], [1.053, 6.644, 10.886], [5.177, 0.056, 6.886], [10.236, 8.836, 7.272], [8.065, 0.122, 8.585], [1.772, 2.262, 10.396], [3.632, 0.414, 10.23], [9.276, 1.176, 12.772], [1.141, 4.42, 7.666], [4.697, 5.555, 5.706], [1.496, 1.729, 11.927], [0.075, 2.226, 12.612], [2.021, 5.082, 5.301], [1.091, 3.98, 6.1], [2.047, 7.33, 17.344], [5.813, 8.376, 12.362], [6.965, 6.523, 6.849], [7.906, 0.224, 10.223], [4.649, 4.231, 9.369], [0.7, 5.228, 11.551], [5.476, 10.496, 8.449], [8.355, 7.024, 9.218], [4.266, 1.364, 6.487], [8.49, 2.088, 6.857], [3.159, 6.142, 5.831], [2.283, 10.496, 5.516], [5.135, 10.347, 10.045], [3.231, 5.654, 15.53], [8.808, 1.148, 11.194], [7.462, 4.516, 12.527], [9.384, 10.019, 6.476], [2.674, 8.983, 6.03], [4.204, 9.258, 6.607], [2.622, 1.268, 6.5], [8.585, 3.684, 6.513], [8.774, 4.814, 7.693], [2.877, 6.382, 7.419], [2.898, 1.635, 9.421], [6.706, 0.15, 6.28], [2.934, 7.616, 5.148], [1.292, 8.655, 6.861], [4.793, 0.6, 16.482], [8.154, 0.487, 7.007], [1.854, 2.555, 5.921], [8.189, 9.18, 10.627], [3.206, 4.943, 9.488], [9.531, 10.122, 13.272], [4.666, 7.952, 13.532], [9.471, 7.399, 7.079], [3.69, 1.753, 14.003], [7.084, 4.106, 5.922], [10.186, 7.583, 11.028], [10.082, 8.796, 14.061], [6.396, 0.672, 10.624], [6.465, 6.939, 11.881], [10.009, 3.853, 5.666], [5.543, 4.683, 8.069], [4.16, 2.672, 9.177], [1.091, 6.444, 9.271], [9.274, 8.24, 9.877], [5.484, 4.638, 10.716], [2.993, 8.706, 17.386], [2.164, 1.002, 8.059], [6.09, 5.353, 12.061], [2.068, 5.464, 8.482], [0.01, 1.357, 15.194], [2.689, 2.369, 12.868], [5.235, 5.175, 13.435], [8.352, 6.4, 7.712], [6.032, 5.204, 6.596], [10.206, 9.215, 8.853], [9.303, 3.299, 21.208], [1.797, 10.159, 20.589], [9.952, 1.75, 19.423], [5.046, 6.335, 17.269], [6.556, 9.513, 13.193], [1.966, 1.68, 18.983], [3.24, 8.56, 21.038], [10.318, 6.054, 16.974], [7.366, 4.488, 19.111], [8.72, 1.441, 16.018], [9.882, 8.643, 22.852], [5.709, 3.6, 19.694], [1.828, 1.564, 22.514], [3.009, 1.523, 20.851], [8.065, 8.903, 16.858], [4.839, 5.643, 19.888], [6.715, 3.581, 14.304], [4.057, 3.341, 21.004], [8.614, 1.38, 21.003], [0.385, 10.463, 18.791], [1.223, 8.68, 14.18], [6.738, 4.715, 21.748], [5.812, 10.482, 19.974], [2.023, 3.48, 17.158], [9.694, 6.993, 20.967], [7.14, 7.706, 22.779], [5.865, 6.579, 21.827], [7.301, 0.011, 15.777], [9.808, 10.134, 20.713], [1.433, 3.515, 20.714], [1.909, 8.611, 22.668], [6.808, 1.899, 20.168], [6.462, 8.108, 15.67], [0.554, 6.886, 22.428], [1.651, 6.775, 20.729], [9.212, 0.13, 17.557], [5.957, 7.34, 18.776], [4.595, 3.517, 17.891], [1.82, 4.99, 22.737], [3.509, 1.665, 17.415], [6.798, 5.326, 15.394], [8.256, 1.976, 13.81], [0.961, 3.012, 15.448], [7.717, 7.082, 17.753], [8.648, 5.203, 20.969], [5.128, 2.474, 14.104], [0.63, 3.343, 18.766], [0.333, 4.647, 14.531], [0.523, 6.698, 18.734], [2.951, 5.136, 21.028], [0.44, 3.348, 22.408], [9.99, 3.115, 17.009], [8.31, 8.502, 21.374], [9.824, 1.382, 22.696], [5.159, 6.565, 15.135], [2.147, 5.174, 18.995], [2.845, 2.066, 15.376], [7.307, 10.296, 21.372], [3.45, 5.132, 17.46], [9.844, 5.173, 22.749], [3.715, 8.498, 18.865], [5.324, 8.351, 20.59], [7.332, 6.93, 20.345], [2.142, 10.119, 17.512], [3.87, 6.726, 22.089], [4.236, 10.484, 21.276], [3.938, 8.575, 16.07], [6.616, 9.319, 18.522], [5.479, 9.798, 15.037], [9.575, 8.749, 15.612], [10.382, 8.537, 18.696], [0.616, 10.232, 22.302], [9.766, 7.218, 13.683], [8.309, 4.952, 17.168], [3.96, 0.171, 13.795], [9.946, 4.994, 19.296], [9.602, 5.271, 12.815], [7.503, 3.026, 16.105], [1.078, 6.668, 15.307], [2.31, 7.38, 11.499], [2.716, 9.113, 12.614], [4.515, 1.346, 19.207]]}, "structure_after_r2SCAN": {"cell_angstrom": [10.5, 10.5, 28.0], "elements": "O O Si Si Si O O O Si O O Si O O Si O Si O Si Si O O O O O Si O Si O O O O Si O Si Si O O Si O O O O Si O O O O O O Si O O Si O O O O O O Si O Si O Si Si O O O Si Si O O O O O O O Hf O O Hf O Hf O Hf Hf O Hf O Hf Hf O O Hf O O O Hf O O O O O O Hf O O Hf O O Hf O O Hf O Hf O Hf O Hf Hf Hf O Hf O Hf O O O Hf O O O O O O O O O Hf O O Hf O Ho O O Ho O Ho O Ho O", "tags": "1110001110011001101110100001111000000010001001111010111100111110101110002211112111212211122112112221222112211121111121111221221112121211221111121111111111", "positions_angstrom": [[5.018, 8.958, 10.888], [1.403, 0.129, 11.827], [1.043, 6.634, 10.842], [5.177, 0.056, 6.886], [10.236, 8.836, 7.272], [8.065, 0.122, 8.585], [1.696, 2.267, 10.306], [3.635, 0.459, 10.242], [9.254, 1.17, 12.711], [1.141, 4.42, 7.666], [4.697, 5.555, 5.706], [1.456, 1.705, 11.824], [0.08, 2.204, 12.607], [2.021, 5.082, 5.301], [1.091, 3.98, 6.1], [1.914, 7.254, 17.122], [5.768, 8.339, 12.241], [6.965, 6.523, 6.849], [7.89, 0.225, 10.21], [4.62, 4.212, 9.324], [0.667, 5.224, 11.497], [5.476, 10.496, 8.449], [8.344, 7.026, 9.216], [4.266, 1.364, 6.487], [8.49, 2.088, 6.857], [3.159, 6.142, 5.831], [2.283, 10.496, 5.516], [5.121, 10.362, 10.03], [3.099, 5.61, 15.299], [8.824, 1.174, 11.125], [7.421, 4.494, 12.417], [9.384, 10.019, 6.476], [2.674, 8.983, 6.03], [4.204, 9.258, 6.607], [2.622, 1.268, 6.5], [8.585, 3.684, 6.513], [8.774, 4.814, 7.693], [2.877, 6.382, 7.419], [2.878, 1.643, 9.402], [6.706, 0.15, 6.28], [2.934, 7.616, 5.148], [1.292, 8.655, 6.861], [4.666, 0.544, 16.302], [8.154, 0.487, 7.007], [1.854, 2.555, 5.921], [8.18, 9.183, 10.62], [3.192, 4.941, 9.491], [9.47, 10.106, 13.167], [4.6, 7.919, 13.38], [9.471, 7.399, 7.079], [3.637, 1.718, 13.844], [7.084, 4.106, 5.922], [10.18, 7.576, 11.003], [10.022, 8.788, 13.957], [6.384, 0.672, 10.63], [6.435, 6.905, 11.769], [10.009, 3.853, 5.666], [5.543, 4.683, 8.069], [4.124, 2.67, 9.106], [1.074, 6.458, 9.228], [9.264, 8.249, 9.865], [5.473, 4.566, 10.654], [2.841, 8.641, 17.168], [2.164, 1.002, 8.059], [6.056, 5.325, 11.962], [2.068, 5.464, 8.482], [-0.104, 1.247, 15.099], [2.701, 2.35, 12.676], [5.161, 5.14, 13.297], [8.352, 6.4, 7.712], [6.032, 5.204, 6.596], [10.206, 9.215, 8.853], [9.156, 3.229, 20.968], [1.651, 10.09, 20.35], [9.846, 1.694, 19.207], [4.913, 6.237, 17.065], [6.514, 9.464, 13.077], [1.833, 1.629, 18.737], [3.093, 8.49, 20.798], [10.193, 6.002, 16.744], [7.206, 4.43, 18.871], [8.594, 1.394, 15.909], [9.735, 8.574, 22.613], [5.564, 3.526, 19.461], [1.681, 1.495, 22.275], [2.862, 1.454, 20.612], [7.965, 8.838, 16.698], [4.702, 5.578, 19.672], [6.654, 3.535, 14.178], [3.91, 3.272, 20.764], [8.468, 1.311, 20.764], [0.257, 10.4, 18.577], [1.159, 8.632, 14.044], [6.592, 4.646, 21.509], [5.662, 10.41, 19.747], [1.865, 3.443, 16.896], [9.547, 6.924, 20.727], [6.994, 7.637, 22.54], [5.718, 6.51, 21.588], [7.197, -0.047, 15.616], [9.662, 10.065, 20.473], [1.286, 3.446, 20.475], [1.762, 8.542, 22.428], [6.667, 1.828, 19.911], [6.356, 8.046, 15.532], [0.408, 6.816, 22.188], [1.505, 6.705, 20.49], [9.028, 0.076, 17.435], [5.843, 7.253, 18.545], [4.434, 3.461, 17.668], [1.674, 4.921, 22.498], [3.371, 1.616, 17.195], [6.735, 5.292, 15.238], [8.202, 1.976, 13.702], [0.804, 2.946, 15.198], [7.619, 7.003, 17.572], [8.501, 5.133, 20.729], [5.057, 2.452, 13.999], [0.497, 3.29, 18.522], [0.154, 4.62, 14.35], [0.375, 6.631, 18.506], [2.805, 5.066, 20.789], [0.293, 3.278, 22.169], [9.844, 3.087, 16.779], [8.164, 8.433, 21.135], [9.677, 1.313, 22.456], [5.064, 6.513, 14.967], [1.992, 5.098, 18.76], [2.708, 1.995, 15.165], [7.161, 10.227, 21.132], [3.286, 5.071, 17.218], [9.698, 5.104, 22.509], [3.523, 8.444, 18.663], [5.178, 8.281, 20.351], [7.19, 6.859, 20.118], [1.99, 10.048, 17.276], [3.723, 6.657, 21.85], [4.089, 10.414, 21.036], [3.825, 8.512, 15.882], [6.473, 9.238, 18.305], [5.392, 9.745, 14.893], [9.52, 8.741, 15.498], [10.253, 8.475, 18.475], [0.469, 10.163, 22.062], [9.672, 7.217, 13.577], [8.207, 4.894, 16.981], [3.92, 0.142, 13.617], [9.785, 4.927, 19.047], [9.494, 5.334, 12.657], [7.35, 2.964, 15.989], [0.973, 6.593, 15.106], [2.311, 7.355, 11.438], [2.646, 9.102, 12.53], [4.366, 1.281, 18.986]]}, "notes_on_the_results": {"known_limit": "Where our DFT code holds a lanthanide's 4f shell in the core, it uses pslibrary's PAW files with an added f projector. That projector was set by agreement with VASP, so a repeat in VASP isn't wholly independent. "}, "run_times": ["melt and quench of 2 cells with the learned potential PET-MAD, 64 runs (154 atoms): 1,901 to 5,498 s each on 4 vCPUs (AMD EPYC, Intel Xeon).", "r²SCAN relaxation in our DFT code, 128 runs (154 atoms): 103 to 530 s each on 16 vCPUs (AMD EPYC, Intel Xeon).", "HSE06 single point in our DFT code, 4 runs (154 atoms): 610 to 1,066 s each on 16 vCPUs (AMD EPYC, Intel Xeon)."]}